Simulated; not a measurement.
{"formula": "Mg7Ag2Ga", "space_group": "P3m1", "property": "optical response and colour of a metal", "method": {"name": "r²SCAN", "program": "dft", "known_error": "In our tests on 21 metals, its reflectance near 633 nm missed the measured one by 4 percentage points in the median, but by 19 to 28 in copper, TiN and AuAl₂, and in an earlier test by 38 in VN."}, "notes": ["The spectrum is that of independent particles, without local fields or spin–orbit coupling. The free electrons' damping isn't calculated, but taken as 0.1 eV. The transitions between bands are smeared by 0.1 eV, and their lifetimes, which would smooth peaks and dips, are left out.", "A reflectance is a flat surface's at normal incidence, and the colour is that of its mirror reflection in daylight. They and ε are means over polarisations. The film is free-standing and has that mean ε, and the sunlight is AM1.5G. The sphere is far smaller than the wavelength, and a value for a range is a mean over photon energy.", "r²SCAN puts the filled d bands of Ag too high, so any transitions from them begin too low, in a true metal by some tenths of an eV.", "The lowest plasmon is taken as the first energy at which ε₁ rises through zero with an ε₂ under 2, or under 5 if that zero is sharp. The strongest peak of energy loss can lie far higher. Over 8 eV ε₁ often grazes zero, so the plasmon can be many eV wide, and another zero could have counted. Its energy hasn't been tested against measurement."], "structure": {"cell": {"a": 4.642, "c": 11.466}, "sites": [["Mg", "1a", 0, 0, 0], ["Mg", "1a", 0, 0, 0.2582], ["Mg", "1a", 0, 0, 0.5252], ["Mg", "1b", "1/3", "2/3", 0.3685], ["Mg", "1b", "1/3", "2/3", 0.8502], ["Mg", "1c", "2/3", "1/3", 0.1467], ["Mg", "1c", "2/3", "1/3", 0.6804], ["Ag", "1a", 0, 0, 0.7625], ["Ag", "1b", "1/3", "2/3", 0.109], ["Ga", "1c", "2/3", "1/3", 0.4205]], "relaxed_in": "r²SCAN", "starting_structure": "a calculated one from the Alexandria database"}, "values": {"unscreened_plasma_energy_of_free_electrons_eV": 5.65, "least_unscreened_plasma_energy_over_polarisations_eV": 4.91, "polarisation_of_plasmon_and_onset": "across c", "lowest_plasmon_eV": 10.24, "interband_onset_eV": null, "reflectance_percent": {"450 nm": 78, "550 nm": 73, "633 nm": 71, "650 nm": 70}, "permittivity_at_633_nm": {"ε1": -17, "ε2": 31}, "interband_ε2": {"0.5 eV": 112, "0.75 eV": 47, "1 eV": 24, "1.25 eV": 17, "1.5 eV": 14, "2 eV": 28, "3 eV": 7.1, "5 eV": 1.7}, "plasmonic_quality_−ε1/ε2_at_633_nm": 0.54, "colour_CIELAB": {"L*": 89, "a*": 0, "b*": -3, "C*": 3}, "sunlight_absorbed_by_an_opaque_piece_percent": 25, "daylight_through_a_10_nm_film_percent": 16, "width_of_hyperbolic_range_eV": 0.0, "absorption_of_a_small_sphere_in_water_um2_per_um3": {"400 to 700 nm": 10, "700 to 1350 nm": 5.0}, "mean_interband_ε2_from_800_to_2500_nm": 36}, "ground_state": {"method": "r²SCAN", "program": "dft", "energy_above_hull_meV_per_atom": 78, "magnetic_order": "none"}, "notes_on_the_results": {"notes": ["The free electrons' plasma energy is 5.65 eV (6.0 across c and 4.9 along c). The plasmon is given for light polarised across c, where the crystal conducts best. That polarisation's ε₁ first rises through zero at 1.63 eV, but with an ε₂ of 18 that is too damped to count as a plasmon. The lowest zero that is sharp, or has little loss, is the plasmon at 10.24 eV.", "Up to 8 eV, the mean ε₂ of the transitions between bands has a local peak of 36 at 1.9 eV. For light polarised across c, the ε₂ of the transitions between bands is already over 1 at 0.3 eV, the lowest energy that is looked at, so no onset is given. A clear window, in which it stays under 1 just above the plasmon, is looked for only where the plasmon lies under 5 eV.", "Between 0.5 and 5 eV, a small sphere of it in water absorbs with its most prominent peak at 1.56 eV, where its cross-section for each volume is 10 μm² per μm³ and ε is −4.7 + 16i for the polarisation that absorbs most. By 5 eV that cross-section has risen further, to 321. The sphere's plasmon needs ε₁ near −3.5 and a small ε₂.", "From 1.63 eV to 1.69 eV, ε₁ is negative for one polarisation and positive for another. But to count as hyperbolic it has to be larger in size than ε₂ in both, and no such range is 0.05 eV wide. Within that stretch it comes nearest at 1.65 eV, where ε is 1.7 + 20i across c and −2.1 + 19i along c."]}, "run_times": {"this_property": ["r²SCAN single point with independent-particle optics (10 atoms, 400 k-points, 124 bands, k·p interpolation between the k-points): 3.3 min on 4 vCPUs (Intel Xeon)."]}}